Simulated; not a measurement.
{"material": "amorphous Ga₀.₉Lu₀.₁O₁.₀₉N₀.₂₇ on GaN", "family": "amorphous insulators on GaN and silicon carbide", "design": {"channel": "GaN", "host": "Ga", "guest": "Lu", "share": 0.1, "nitrogen": 0.2}, "what": "one periodic stack of amorphous Ga₀.₉Lu₀.₁O₁.₀₉N₀.₂₇ and GaN(0001), with two interfaces", "formula": "Ga171Lu6H18N137O69", "method": "Quenched from the melt with the learned potential PET-MAD, and partly relaxed in r²SCAN with the channel's inner planes held. The barriers use this stack's line-up, HSE06 edges for the channel, and dielectric-dependent PBE0 edges for the vibrating glass. The channel is two mirrored halves, whose backs are capped with hydrogen and face each other across a gap.", "check_against_measurements": {"summary": "Barriers for holes were compared with 18 photoemission values from three groups, mostly of simple oxides on GaN. A change of insulator within one group's values was 0.63 eV off, against 1.03 eV for predicting no change, but among the metal oxides alone it was hardly better than predicting no change. Barriers for electrons failed the same check (1.6 eV off, no better than no change), and oxynitrides, the interface's own dipole and the other properties are unchecked.", "properties": {"barrier for holes": {"bar": "missed, with an error in a change of 0.63 eV, where 0.5 was allowed and predicting no change gives 1.03", "least_change_taken_as_resolved": "0.65 eV"}}, "failed": {"barrier for electrons": "an error in a change of 1.63 eV, against a bar of 0.50 and 1.60 for predicting no change"}}, "known_limit": "Against 12 measured cases on GaN and SiC, ten of this method's conduction edges were within about 0.8 eV, as often high as low. MgO's was about 3 eV too low, and that of an oxide of Al and Ti 1.5 eV too high. So a change in the barrier for electrons between insulators was no better than predicting none.", "caveats": ["By our own rule, a cell is partly crystallised if its cations' strongest Bragg peak is over half a perfect crystal's. Glassy ones have 0.15 to 0.4 of it, and some lie between.", "The hybrid's gaps of these glasses can miss those of real films by about 2 eV either way. Silica's is 9.9 eV against a measured 8.9 (Afanas'ev and Stesmans, 2000), and MgO's barriers on GaN are 2.3 eV for holes and 0.1 for electrons, against a measured 1.2 and 2.8 (Supardan and colleagues, 2019)."], "against_photoemission": "This very pair wasn't compared. In the check's Ga₂O₃ on GaN, the insulator's conduction edge over the channel's valence edge is 0.38 eV below one group's measured value, and the barrier for holes is within 0.1 eV of one group's measured value. Nitrogen moves the valence edge, and this design may miss by another amount.", "quench_ps": 14.1, "partly_crystallised": false, "strongest_bragg_peak_of_the_cations": 0.403, "barriers_ev": {"electrons": 0.843, "holes": 0.002}, "r2scan_gap_at_one_k_point_ev": 0.765, "largest_force_left_ev_angstrom": 0.117, "structure_from_learned_potential": {"lattice_angstrom": [[9.567, 5.524, 0.0], [-9.567, 5.524, 0.0], [0.0, 0.0, 48.626]], "sites_fractional": [["Ga", 0.0087, 0.501, 0.5761], ["Ga", 0.1749, 0.8356, 0.5763], ["Ga", 0.0084, 0.0041, 0.5777], ["Ga", 0.1773, 0.3365, 0.5779], ["Ga", 0.344, 0.6694, 0.5751], ["Ga", 0.34, 0.1668, 0.5786], ["Ga", 0.5086, 0.5004, 0.5761], ["Ga", 0.6825, 0.8385, 0.5798], ["Ga", 0.5089, 0.0025, 0.5762], ["Ga", 0.674, 0.3352, 0.576], ["Ga", 0.8434, 0.6692, 0.577], ["Ga", 0.8448, 0.1713, 0.5756], ["N", 0.1749, 0.6689, 0.5634], ["N", 0.3412, 0.0028, 0.564], ["N", 0.1759, 0.1698, 0.5644], ["N", 0.3418, 0.501, 0.5634], ["N", 0.5128, 0.8364, 0.5646], ["N", 0.505, 0.3318, 0.5639], ["N", 0.6752, 0.6693, 0.5649], ["N", 0.843, 0.0035, 0.5636], ["N", 0.6752, 0.1696, 0.5636], ["N", 0.8412, 0.5019, 0.5635], ["N", 0.0083, 0.8368, 0.5641], ["N", 0.0118, 0.3369, 0.5633], ["Ga", 0.1674, 0.667, 0.5233], ["Ga", 0.3342, 0.0008, 0.5236], ["Ga", 0.1678, 0.167, 0.5241], ["Ga", 0.3337, 0.4993, 0.5234], ["Ga", 0.5025, 0.834, 0.5239], ["Ga", 0.4999, 0.3325, 0.5236], ["Ga", 0.6679, 0.6677, 0.5241], ["Ga", 0.8344, 0.9999, 0.5237], ["Ga", 0.6678, 0.1671, 0.5234], ["Ga", 0.8342, 0.5004, 0.5234], ["Ga", 0.001, 0.8342, 0.5237], ["Ga", 0.0018, 0.3338, 0.5234], ["N", 0.0, 0.5, 0.5104], ["N", 0.1667, 0.8333, 0.5104], ["N", 0.0, 0.0, 0.5104], ["N", 0.1667, 0.3333, 0.5104], ["N", 0.3333, 0.6667, 0.5104], ["N", 0.3333, 0.1667, 0.5104], ["N", 0.5, 0.5, 0.5104], ["N", 0.6667, 0.8333, 0.5104], ["N", 0.5, 0.0, 0.5104], ["N", 0.6667, 0.3333, 0.5104], ["N", 0.8333, 0.6667, 0.5104], ["N", 0.8333, 0.1667, 0.5104], ["Ga", 0.0, 0.5, 0.4702], ["Ga", 0.1667, 0.8333, 0.4702], ["Ga", 0.0, 0.0, 0.4702], ["Ga", 0.1667, 0.3333, 0.4702], ["Ga", 0.3333, 0.6667, 0.4702], ["Ga", 0.3333, 0.1667, 0.4702], ["Ga", 0.5, 0.5, 0.4702], ["Ga", 0.6667, 0.8333, 0.4702], ["Ga", 0.5, 0.0, 0.4702], ["Ga", 0.6667, 0.3333, 0.4702], ["Ga", 0.8333, 0.6667, 0.4702], ["Ga", 0.8333, 0.1667, 0.4702], ["N", 0.1667, 0.6667, 0.457], ["N", 0.3333, 1.0, 0.457], ["N", 0.1667, 0.1667, 0.457], ["N", 0.3333, 0.5, 0.457], ["N", 0.5, 0.8333, 0.457], ["N", 0.5, 0.3333, 0.457], ["N", 0.6667, 0.6667, 0.457], ["N", 0.8333, 1.0, 0.457], ["N", 0.6667, 0.1667, 0.457], ["N", 0.8333, 0.5, 0.457], ["N", 0.0, 0.8333, 0.457], ["N", 1.0, 0.3333, 0.457], ["Ga", 0.1667, 0.6667, 0.4168], ["Ga", 0.3333, 1.0, 0.4168], ["Ga", 0.1667, 0.1667, 0.4168], ["Ga", 0.3333, 0.5, 0.4168], ["Ga", 0.5, 0.8333, 0.4168], ["Ga", 0.5, 0.3333, 0.4168], ["Ga", 0.6667, 0.6667, 0.4168], ["Ga", 0.8333, 1.0, 0.4168], ["Ga", 0.6667, 0.1667, 0.4168], ["Ga", 0.8333, 0.5, 0.4168], ["Ga", 0.0, 0.8333, 0.4168], ["Ga", 1.0, 0.3333, 0.4168], ["N", 0.0, 0.5, 0.4036], ["N", 0.1667, 0.8333, 0.4036], ["N", 0.0, 0.0, 0.4036], ["N", 0.1667, 0.3333, 0.4036], ["N", 0.3333, 0.6667, 0.4036], ["N", 0.3333, 0.1667, 0.4036], ["N", 0.5, 0.5, 0.4036], ["N", 0.6667, 0.8333, 0.4036], ["N", 0.5, 0.0, 0.4036], ["N", 0.6667, 0.3333, 0.4036], ["N", 0.8333, 0.6667, 0.4036], ["N", 0.8333, 0.1667, 0.4036], ["Ga", 0.0, 0.5, 0.3634], ["Ga", 0.1667, 0.8333, 0.3634], ["Ga", 0.0, 0.0, 0.3634], ["Ga", 0.1667, 0.3333, 0.3634], ["Ga", 0.3333, 0.6667, 0.3634], ["Ga", 0.3333, 0.1667, 0.3634], ["Ga", 0.5, 0.5, 0.3634], ["Ga", 0.6667, 0.8333, 0.3634], ["Ga", 0.5, 0.0, 0.3634], ["Ga", 0.6667, 0.3333, 0.3634], ["Ga", 0.8333, 0.6667, 0.3634], ["Ga", 0.8333, 0.1667, 0.3634], ["N", 0.1667, 0.6667, 0.3502], ["N", 0.3333, 1.0, 0.3502], ["N", 0.1667, 0.1667, 0.3502], ["N", 0.3333, 0.5, 0.3502], ["N", 0.5, 0.8333, 0.3502], ["N", 0.5, 0.3333, 0.3502], ["N", 0.6667, 0.6667, 0.3502], ["N", 0.8333, 1.0, 0.3502], ["N", 0.6667, 0.1667, 0.3502], ["N", 0.8333, 0.5, 0.3502], ["N", 0.0, 0.8333, 0.3502], ["N", 1.0, 0.3333, 0.3502], ["H", 0.3333, 1.0, 0.3292], ["H", 0.1667, 0.1667, 0.3292], ["H", 0.3333, 0.5, 0.3292], ["H", 0.5, 0.8333, 0.3292], ["H", 0.6667, 0.6667, 0.3292], ["H", 0.6667, 0.1667, 0.3292], ["H", 0.8333, 0.5, 0.3292], ["H", 0.0, 0.8333, 0.3292], ["H", 1.0, 0.3333, 0.3292], ["Ga", 0.9967, 0.4915, 0.9976], ["Ga", 0.1571, 0.8238, 0.9967], ["Ga", 0.9913, 0.9928, 0.0011], ["Ga", 0.1628, 0.3287, 0.0005], ["Ga", 0.332, 0.662, 0.0011], ["Ga", 0.3263, 0.1564, 0.0009], ["Ga", 0.4917, 0.4913, 0.0015], ["Ga", 0.6601, 0.8258, 0.0013], ["Ga", 0.499, 0.9961, 0.0003], ["Ga", 0.6604, 0.3257, 0.0023], ["Ga", 0.8247, 0.657, 0.0031], ["Ga", 0.8282, 0.1588, 0.0008], ["N", 0.1617, 0.6614, 0.0114], ["N", 0.3248, 0.9889, 0.0119], ["N", 0.1604, 0.1605, 0.0128], ["N", 0.3273, 0.4937, 0.0143], ["N", 0.4957, 0.8285, 0.0137], ["N", 0.4918, 0.3243, 0.0141], ["N", 0.6587, 0.659, 0.0143], ["N", 0.8259, 0.9927, 0.014], ["N", 0.6651, 0.1628, 0.0141], ["N", 0.8318, 0.4921, 0.0132], ["N", 0.9954, 0.8264, 0.0129], ["N", 0.996, 0.3272, 0.0128], ["Ga", 0.1656, 0.6663, 0.0524], ["Ga", 0.3319, 0.9979, 0.0528], ["Ga", 0.166, 0.1663, 0.0534], ["Ga", 0.3327, 0.4993, 0.054], ["Ga", 0.4996, 0.833, 0.0537], ["Ga", 0.4988, 0.3323, 0.054], ["Ga", 0.6655, 0.666, 0.0542], ["Ga", 0.8325, 0.9993, 0.0539], ["Ga", 0.6667, 0.1659, 0.0539], ["Ga", 0.8341, 0.4986, 0.0535], ["Ga", 0.0008, 0.833, 0.0533], ["Ga", 0.9997, 0.3332, 0.0531], ["N", 0.0, 0.5, 0.0666], ["N", 0.1667, 0.8333, 0.0666], ["N", 0.0, 0.0, 0.0666], ["N", 0.1667, 0.3333, 0.0666], ["N", 0.3333, 0.6667, 0.0666], ["N", 0.3333, 0.1667, 0.0666], ["N", 0.5, 0.5, 0.0666], ["N", 0.6667, 0.8333, 0.0666], ["N", 0.5, 0.0, 0.0666], ["N", 0.6667, 0.3333, 0.0666], ["N", 0.8333, 0.6667, 0.0666], ["N", 0.8333, 0.1667, 0.0666], ["Ga", 0.0, 0.5, 0.1068], ["Ga", 0.1667, 0.8333, 0.1068], ["Ga", 0.0, 0.0, 0.1068], ["Ga", 0.1667, 0.3333, 0.1068], ["Ga", 0.3333, 0.6667, 0.1068], ["Ga", 0.3333, 0.1667, 0.1068], ["Ga", 0.5, 0.5, 0.1068], ["Ga", 0.6667, 0.8333, 0.1068], ["Ga", 0.5, 0.0, 0.1068], ["Ga", 0.6667, 0.3333, 0.1068], ["Ga", 0.8333, 0.6667, 0.1068], ["Ga", 0.8333, 0.1667, 0.1068], ["N", 0.1667, 0.6667, 0.12], ["N", 0.3333, 1.0, 0.12], ["N", 0.1667, 0.1667, 0.12], ["N", 0.3333, 0.5, 0.12], ["N", 0.5, 0.8333, 0.12], ["N", 0.5, 0.3333, 0.12], ["N", 0.6667, 0.6667, 0.12], ["N", 0.8333, 1.0, 0.12], ["N", 0.6667, 0.1667, 0.12], ["N", 0.8333, 0.5, 0.12], ["N", 0.0, 0.8333, 0.12], ["N", 1.0, 0.3333, 0.12], ["Ga", 0.1667, 0.6667, 0.1602], ["Ga", 0.3333, 1.0, 0.1602], ["Ga", 0.1667, 0.1667, 0.1602], ["Ga", 0.3333, 0.5, 0.1602], ["Ga", 0.5, 0.8333, 0.1602], ["Ga", 0.5, 0.3333, 0.1602], ["Ga", 0.6667, 0.6667, 0.1602], ["Ga", 0.8333, 1.0, 0.1602], ["Ga", 0.6667, 0.1667, 0.1602], ["Ga", 0.8333, 0.5, 0.1602], ["Ga", 0.0, 0.8333, 0.1602], ["Ga", 1.0, 0.3333, 0.1602], ["N", 0.0, 0.5, 0.1734], ["N", 0.1667, 0.8333, 0.1734], ["N", 0.0, 0.0, 0.1734], ["N", 0.1667, 0.3333, 0.1734], ["N", 0.3333, 0.6667, 0.1734], ["N", 0.3333, 0.1667, 0.1734], ["N", 0.5, 0.5, 0.1734], ["N", 0.6667, 0.8333, 0.1734], ["N", 0.5, 0.0, 0.1734], ["N", 0.6667, 0.3333, 0.1734], ["N", 0.8333, 0.6667, 0.1734], ["N", 0.8333, 0.1667, 0.1734], ["Ga", 0.0, 0.5, 0.2136], ["Ga", 0.1667, 0.8333, 0.2136], ["Ga", 0.0, 0.0, 0.2136], ["Ga", 0.1667, 0.3333, 0.2136], ["Ga", 0.3333, 0.6667, 0.2136], ["Ga", 0.3333, 0.1667, 0.2136], ["Ga", 0.5, 0.5, 0.2136], ["Ga", 0.6667, 0.8333, 0.2136], ["Ga", 0.5, 0.0, 0.2136], ["Ga", 0.6667, 0.3333, 0.2136], ["Ga", 0.8333, 0.6667, 0.2136], ["Ga", 0.8333, 0.1667, 0.2136], ["N", 0.1667, 0.6667, 0.2268], ["N", 0.3333, 1.0, 0.2268], ["N", 0.1667, 0.1667, 0.2268], ["N", 0.3333, 0.5, 0.2268], ["N", 0.5, 0.8333, 0.2268], ["N", 0.5, 0.3333, 0.2268], ["N", 0.6667, 0.6667, 0.2268], ["N", 0.8333, 1.0, 0.2268], ["N", 0.6667, 0.1667, 0.2268], ["N", 0.8333, 0.5, 0.2268], ["N", 0.0, 0.8333, 0.2268], ["N", 1.0, 0.3333, 0.2268], ["H", 0.3333, 1.0, 0.2478], ["H", 0.1667, 0.1667, 0.2478], ["H", 0.3333, 0.5, 0.2478], ["H", 0.5, 0.8333, 0.2478], ["H", 0.6667, 0.6667, 0.2478], ["H", 0.6667, 0.1667, 0.2478], ["H", 0.8333, 0.5, 0.2478], ["H", 0.0, 0.8333, 0.2478], ["H", 1.0, 0.3333, 0.2478], ["Ga", 0.9394, 0.7994, 0.9466], ["N", 0.9625, 0.7891, 0.8587], ["O", 0.1839, 0.3409, 0.961], ["O", 0.0649, 0.8706, 0.6677], ["Ga", 0.3231, 0.0437, 0.7463], ["Ga", 0.1832, 0.6636, 0.6278], ["N", 0.008, 0.0805, 0.8743], ["O", 0.2454, 0.8399, 0.8791], ["Ga", 0.0465, 0.0771, 0.8352], ["N", 0.1225, 0.8165, 0.9553], ["Ga", 0.9653, 0.8993, 0.889], ["O", 0.5163, 0.1734, 0.8699], ["Ga", 0.4758, 0.4708, 0.8913], ["O", 0.3641, 0.941, 0.6654], ["O", 0.2072, 0.4565, 0.7072], ["O", 0.2453, 0.5372, 0.862], ["Lu", 0.3601, 0.8472, 0.7895], ["O", 0.7233, 0.658, 0.6649], ["O", 0.858, 0.1886, 0.6136], ["O", 0.7877, 0.4295, 0.8659], ["Ga", 0.1577, 0.874, 0.8494], ["Ga", 0.6504, 0.4864, 0.949], ["Ga", 0.4146, 0.2084, 0.842], ["Ga", 0.6253, 0.9478, 0.8466], ["Ga", 0.0816, 0.4602, 0.7364], ["O", 0.2167, 0.9765, 0.7145], ["O", 0.4922, 0.4799, 0.6146], ["N", 0.492, 0.8687, 0.8771], ["O", 0.7426, 0.9974, 0.9117], ["O", 0.6859, 0.3569, 0.7731], ["O", 0.3081, 0.1501, 0.9618], ["O", 0.7371, 0.2696, 0.9201], ["O", 0.5568, 0.2073, 0.8196], ["N", 0.7179, 0.4506, 0.719], ["O", 0.5269, 0.3532, 0.6679], ["Ga", 0.3533, 0.5065, 0.6299], ["O", 0.8903, 0.6228, 0.8093], ["O", 0.194, 0.8165, 0.8174], ["Ga", 0.6945, 0.2564, 0.8478], ["N", 0.488, 0.4834, 0.9619], ["Ga", 0.7405, 0.9514, 0.7885], ["N", 0.3867, 0.2289, 0.7513], ["O", 0.3355, 0.651, 0.6136], ["N", 0.4023, 0.7907, 0.7096], ["O", 0.983, 0.5253, 0.7628], ["O", 0.6562, 0.1121, 0.677], ["Ga", 0.3054, 0.6961, 0.8807], ["O", 0.6772, 0.3602, 0.6143], ["N", 0.7752, 0.1398, 0.8536], ["Lu", 0.8079, 0.3079, 0.6916], ["Lu", 0.1772, 0.7984, 0.6908], ["Ga", 0.857, 0.4642, 0.7905], ["O", 0.1445, 0.0058, 0.9092], ["O", 0.9656, 0.2936, 0.6662], ["O", 0.6408, 0.325, 0.9641], ["O", 0.1282, 0.1822, 0.7196], ["O", 0.1847, 0.3997, 0.7601], ["Ga", 0.2029, 0.1638, 0.8849], ["O", 0.8058, 0.6388, 0.9648], ["O", 0.3826, 0.3577, 0.8593], ["Lu", 0.6896, 0.0252, 0.6362], ["N", 0.0131, 0.501, 0.616], ["Ga", 0.2482, 0.9923, 0.9374], ["O", 0.7247, 0.8654, 0.8622], ["N", 0.223, 0.0791, 0.8478], ["O", 0.3472, 0.646, 0.963], ["Ga", 0.014, 0.3366, 0.63], ["O", 0.4194, 0.0636, 0.9199], ["Ga", 0.3279, 0.3153, 0.9473], ["Ga", 0.5061, 0.6548, 0.946], ["Ga", 0.2706, 0.4289, 0.838], ["O", 0.6134, 0.4437, 0.9118], ["O", 0.7798, 0.1416, 0.7913], ["Ga", 0.6213, 0.8206, 0.8945], ["O", 0.6144, 0.7002, 0.7135], ["O", 0.7267, 0.869, 0.6166], ["O", 0.0554, 0.6048, 0.715], ["Ga", 0.7981, 0.7934, 0.8372], ["Ga", 0.093, 0.0199, 0.6959], ["N", 0.5032, 0.6399, 0.9077], ["Ga", 0.3605, 0.5274, 0.7749], ["Ga", 0.687, 0.4939, 0.6824], ["N", 0.183, 0.3381, 0.6189], ["O", 0.3171, 0.3116, 0.9097], ["O", 0.2099, 0.8334, 0.6144], ["O", 0.8689, 0.6698, 0.615], ["Ga", 0.0711, 0.2721, 0.6944], ["O", 0.1256, 0.1591, 0.6686], ["O", 0.1913, 0.6432, 0.6642], ["Ga", 0.2759, 0.3082, 0.7407], ["Ga", 0.5112, 0.3329, 0.6316], ["Ga", 0.5791, 0.16, 0.9421], ["O", 0.8472, 0.8313, 0.9188], ["O", 0.8327, 0.4765, 0.6654], ["Ga", 0.0685, 0.6428, 0.934], ["Ga", 0.8428, 0.595, 0.8468], ["Ga", 0.7968, 0.8227, 0.7298], ["O", 0.9421, 0.2968, 0.7204], ["O", 0.9896, 0.2829, 0.9097], ["Ga", 0.9029, 0.2302, 0.8211], ["N", 0.8992, 0.9381, 0.8102], ["O", 0.8956, 0.7385, 0.7487], ["Ga", 0.4289, 0.9948, 0.8855], ["Ga", 0.9007, 0.2992, 0.939], ["O", 0.955, 0.963, 0.9637], ["O", 0.8365, 0.1438, 0.9625], ["O", 0.4583, 0.4849, 0.7489], ["Ga", 0.1755, 0.166, 0.6325], ["O", 0.6842, 0.6088, 0.8459], ["Lu", 0.8925, 0.8322, 0.643], ["N", 0.6973, 0.8701, 0.7549], ["O", 0.9106, 0.6035, 0.9159], ["Ga", 0.8993, 0.5834, 0.7334], ["O", 0.486, 0.0332, 0.7659], ["O", 0.6052, 0.862, 0.665], ["O", 0.6547, 0.8161, 0.9625], ["O", 0.384, 0.4987, 0.8098], ["O", 0.4116, 0.5674, 0.6653], ["N", 0.3443, 0.1619, 0.6198], ["O", 0.9009, 0.922, 0.7006], ["Ga", 0.565, 0.3846, 0.7453], ["Ga", 0.6245, 0.1763, 0.7847], ["O", 0.2061, 0.6205, 0.9156], ["Ga", 0.3072, 0.6187, 0.6883], ["O", 0.0851, 0.2633, 0.8271], ["Ga", 0.5942, 0.7018, 0.6762], ["Ga", 0.1917, 0.5004, 0.9448], ["O", 0.3848, 0.6998, 0.766], ["Ga", 0.85, 0.5036, 0.6286], ["Lu", 0.0198, 0.8111, 0.7863], ["Ga", 0.3553, 0.9992, 0.6311], ["Ga", 0.5089, 0.9365, 0.6845], ["Ga", 0.8806, 0.1389, 0.886], ["Ga", 0.8084, 0.9715, 0.9448], ["O", 0.5226, 0.0111, 0.9638], ["O", 0.212, 0.8886, 0.767], ["O", 0.8612, 0.3705, 0.821], ["N", 0.0151, 0.4777, 0.9581], ["O", 0.5165, 0.0139, 0.6144], ["O", 0.5714, 0.898, 0.8113], ["Ga", 0.7727, 0.4367, 0.9026], ["O", 0.0297, 0.0098, 0.6155], ["Ga", 0.5224, 0.775, 0.7368]]}, "structure_after_r2scan": {"lattice_angstrom": [[9.567, 5.524, 0.0], [-9.567, 5.524, 0.0], [0.0, 0.0, 48.626]], "sites_fractional": [["Ga", 0.0058, 0.5012, 0.5766], ["Ga", 0.1728, 0.835, 0.5767], ["Ga", 0.0059, 0.004, 0.5778], ["Ga", 0.1732, 0.3363, 0.5781], ["Ga", 0.3406, 0.6693, 0.5756], ["Ga", 0.3374, 0.1665, 0.5788], ["Ga", 0.5059, 0.5005, 0.5763], ["Ga", 0.6803, 0.8407, 0.5804], ["Ga", 0.5067, 0.0034, 0.5768], ["Ga", 0.6719, 0.3359, 0.5761], ["Ga", 0.8417, 0.6705, 0.5775], ["Ga", 0.8416, 0.1707, 0.5751], ["N", 0.1722, 0.6688, 0.5634], ["N", 0.3389, 0.0027, 0.564], ["N", 0.1739, 0.1704, 0.5645], ["N", 0.3392, 0.5014, 0.5636], ["N", 0.5098, 0.8368, 0.5649], ["N", 0.5028, 0.3321, 0.5638], ["N", 0.6732, 0.6702, 0.5652], ["N", 0.8413, 0.0036, 0.5633], ["N", 0.6724, 0.1699, 0.5634], ["N", 0.8392, 0.5028, 0.5636], ["N", 0.007, 0.8373, 0.5642], ["N", 0.0093, 0.3377, 0.5632], ["Ga", 0.1671, 0.6669, 0.5235], ["Ga", 0.3341, 0.0009, 0.5239], ["Ga", 0.1676, 0.1672, 0.5243], ["Ga", 0.3334, 0.4995, 0.5236], ["Ga", 0.5023, 0.8342, 0.5243], ["Ga", 0.4996, 0.3325, 0.5238], ["Ga", 0.6678, 0.668, 0.5245], ["Ga", 0.8342, 0.9998, 0.5238], ["Ga", 0.6672, 0.1672, 0.5235], ["Ga", 0.8342, 0.5007, 0.5237], ["Ga", 0.0009, 0.8342, 0.524], ["Ga", 0.0017, 0.3342, 0.5235], ["N", 0.0, 0.5, 0.5104], ["N", 0.1667, 0.8333, 0.5104], ["N", 0.0, 0.0, 0.5104], ["N", 0.1667, 0.3333, 0.5104], ["N", 0.3333, 0.6667, 0.5104], ["N", 0.3333, 0.1667, 0.5104], ["N", 0.5, 0.5, 0.5104], ["N", 0.6667, 0.8333, 0.5104], ["N", 0.5, 0.0, 0.5104], ["N", 0.6667, 0.3333, 0.5104], ["N", 0.8333, 0.6667, 0.5104], ["N", 0.8333, 0.1667, 0.5104], ["Ga", 0.0, 0.5, 0.4702], ["Ga", 0.1667, 0.8333, 0.4702], ["Ga", 0.0, 0.0, 0.4702], ["Ga", 0.1667, 0.3333, 0.4702], ["Ga", 0.3333, 0.6667, 0.4702], ["Ga", 0.3333, 0.1667, 0.4702], ["Ga", 0.5, 0.5, 0.4702], ["Ga", 0.6667, 0.8333, 0.4702], ["Ga", 0.5, 0.0, 0.4702], ["Ga", 0.6667, 0.3333, 0.4702], ["Ga", 0.8333, 0.6667, 0.4702], ["Ga", 0.8333, 0.1667, 0.4702], ["N", 0.1667, 0.6667, 0.457], ["N", 0.3333, 1.0, 0.457], ["N", 0.1667, 0.1667, 0.457], ["N", 0.3333, 0.5, 0.457], ["N", 0.5, 0.8333, 0.457], ["N", 0.5, 0.3333, 0.457], ["N", 0.6667, 0.6667, 0.457], ["N", 0.8333, 1.0, 0.457], ["N", 0.6667, 0.1667, 0.457], ["N", 0.8333, 0.5, 0.457], ["N", 0.0, 0.8333, 0.457], ["N", 1.0, 0.3333, 0.457], ["Ga", 0.1667, 0.6667, 0.4168], ["Ga", 0.3333, 1.0, 0.4168], ["Ga", 0.1667, 0.1667, 0.4168], ["Ga", 0.3333, 0.5, 0.4168], ["Ga", 0.5, 0.8333, 0.4168], ["Ga", 0.5, 0.3333, 0.4168], ["Ga", 0.6667, 0.6667, 0.4168], ["Ga", 0.8333, 1.0, 0.4168], ["Ga", 0.6667, 0.1667, 0.4168], ["Ga", 0.8333, 0.5, 0.4168], ["Ga", 0.0, 0.8333, 0.4168], ["Ga", 1.0, 0.3333, 0.4168], ["N", 0.0, 0.5, 0.4036], ["N", 0.1667, 0.8333, 0.4036], ["N", 0.0, 0.0, 0.4036], ["N", 0.1667, 0.3333, 0.4036], ["N", 0.3333, 0.6667, 0.4036], ["N", 0.3333, 0.1667, 0.4036], ["N", 0.5, 0.5, 0.4036], ["N", 0.6667, 0.8333, 0.4036], ["N", 0.5, 0.0, 0.4036], ["N", 0.6667, 0.3333, 0.4036], ["N", 0.8333, 0.6667, 0.4036], ["N", 0.8333, 0.1667, 0.4036], ["Ga", 0.0, 0.5, 0.3634], ["Ga", 0.1667, 0.8333, 0.3634], ["Ga", 0.0, 0.0, 0.3634], ["Ga", 0.1667, 0.3333, 0.3634], ["Ga", 0.3333, 0.6667, 0.3634], ["Ga", 0.3333, 0.1667, 0.3634], ["Ga", 0.5, 0.5, 0.3634], ["Ga", 0.6667, 0.8333, 0.3634], ["Ga", 0.5, 0.0, 0.3634], ["Ga", 0.6667, 0.3333, 0.3634], ["Ga", 0.8333, 0.6667, 0.3634], ["Ga", 0.8333, 0.1667, 0.3634], ["N", 0.1667, 0.6667, 0.3502], ["N", 0.3333, 1.0, 0.3502], ["N", 0.1667, 0.1667, 0.3502], ["N", 0.3333, 0.5, 0.3502], ["N", 0.5, 0.8333, 0.3502], ["N", 0.5, 0.3333, 0.3502], ["N", 0.6667, 0.6667, 0.3502], ["N", 0.8333, 1.0, 0.3502], ["N", 0.6667, 0.1667, 0.3502], ["N", 0.8333, 0.5, 0.3502], ["N", 0.0, 0.8333, 0.3502], ["N", 1.0, 0.3333, 0.3502], ["H", 0.3333, 1.0, 0.3292], ["H", 0.1667, 0.1667, 0.3292], ["H", 0.3333, 0.5, 0.3292], ["H", 0.5, 0.8333, 0.3292], ["H", 0.6667, 0.6667, 0.3292], ["H", 0.6667, 0.1667, 0.3292], ["H", 0.8333, 0.5, 0.3292], ["H", 0.0, 0.8333, 0.3292], ["H", 1.0, 0.3333, 0.3292], ["Ga", 0.9959, 0.4964, 0.9971], ["Ga", 0.1559, 0.8297, 0.996], ["Ga", 0.9897, 0.9965, 0.0005], ["Ga", 0.1611, 0.3331, 0.9999], ["Ga", 0.3303, 0.6661, 0.0006], ["Ga", 0.3254, 0.1618, 0.0004], ["Ga", 0.4902, 0.4965, 0.0012], ["Ga", 0.66, 0.8306, 0.0007], ["Ga", 0.4989, 0.0004, 0.9993], ["Ga", 0.6584, 0.3295, 0.0019], ["Ga", 0.824, 0.6616, 0.0026], ["Ga", 0.8278, 0.1632, 0.0], ["N", 0.1608, 0.6666, 0.0111], ["N", 0.3249, 0.994, 0.0115], ["N", 0.1588, 0.1645, 0.0126], ["N", 0.3255, 0.4978, 0.0142], ["N", 0.4948, 0.8325, 0.0133], ["N", 0.4905, 0.329, 0.014], ["N", 0.6581, 0.6634, 0.0141], ["N", 0.825, 0.9972, 0.0138], ["N", 0.6646, 0.167, 0.0138], ["N", 0.8304, 0.4961, 0.0129], ["N", 0.9944, 0.8305, 0.0128], ["N", 0.9951, 0.3317, 0.0125], ["Ga", 0.1654, 0.6671, 0.0523], ["Ga", 0.3318, 0.9984, 0.0525], ["Ga", 0.1657, 0.1669, 0.0532], ["Ga", 0.3323, 0.4997, 0.0538], ["Ga", 0.4994, 0.8335, 0.0534], ["Ga", 0.4986, 0.3328, 0.0538], ["Ga", 0.6653, 0.6665, 0.0539], ["Ga", 0.8322, 0.9998, 0.0536], ["Ga", 0.6667, 0.1664, 0.0536], ["Ga", 0.8339, 0.4991, 0.0533], ["Ga", 0.0005, 0.8334, 0.0531], ["Ga", 0.9995, 0.3335, 0.0529], ["N", 0.0, 0.5, 0.0666], ["N", 0.1667, 0.8333, 0.0666], ["N", 0.0, 0.0, 0.0666], ["N", 0.1667, 0.3333, 0.0666], ["N", 0.3333, 0.6667, 0.0666], ["N", 0.3333, 0.1667, 0.0666], ["N", 0.5, 0.5, 0.0666], ["N", 0.6667, 0.8333, 0.0666], ["N", 0.5, 0.0, 0.0666], ["N", 0.6667, 0.3333, 0.0666], ["N", 0.8333, 0.6667, 0.0666], ["N", 0.8333, 0.1667, 0.0666], ["Ga", 0.0, 0.5, 0.1068], ["Ga", 0.1667, 0.8333, 0.1068], ["Ga", 0.0, 0.0, 0.1068], ["Ga", 0.1667, 0.3333, 0.1068], ["Ga", 0.3333, 0.6667, 0.1068], ["Ga", 0.3333, 0.1667, 0.1068], ["Ga", 0.5, 0.5, 0.1068], ["Ga", 0.6667, 0.8333, 0.1068], ["Ga", 0.5, 0.0, 0.1068], ["Ga", 0.6667, 0.3333, 0.1068], ["Ga", 0.8333, 0.6667, 0.1068], ["Ga", 0.8333, 0.1667, 0.1068], ["N", 0.1667, 0.6667, 0.12], ["N", 0.3333, 1.0, 0.12], ["N", 0.1667, 0.1667, 0.12], ["N", 0.3333, 0.5, 0.12], ["N", 0.5, 0.8333, 0.12], ["N", 0.5, 0.3333, 0.12], ["N", 0.6667, 0.6667, 0.12], ["N", 0.8333, 1.0, 0.12], ["N", 0.6667, 0.1667, 0.12], ["N", 0.8333, 0.5, 0.12], ["N", 0.0, 0.8333, 0.12], ["N", 1.0, 0.3333, 0.12], ["Ga", 0.1667, 0.6667, 0.1602], ["Ga", 0.3333, 1.0, 0.1602], ["Ga", 0.1667, 0.1667, 0.1602], ["Ga", 0.3333, 0.5, 0.1602], ["Ga", 0.5, 0.8333, 0.1602], ["Ga", 0.5, 0.3333, 0.1602], ["Ga", 0.6667, 0.6667, 0.1602], ["Ga", 0.8333, 1.0, 0.1602], ["Ga", 0.6667, 0.1667, 0.1602], ["Ga", 0.8333, 0.5, 0.1602], ["Ga", 0.0, 0.8333, 0.1602], ["Ga", 1.0, 0.3333, 0.1602], ["N", 0.0, 0.5, 0.1734], ["N", 0.1667, 0.8333, 0.1734], ["N", 0.0, 0.0, 0.1734], ["N", 0.1667, 0.3333, 0.1734], ["N", 0.3333, 0.6667, 0.1734], ["N", 0.3333, 0.1667, 0.1734], ["N", 0.5, 0.5, 0.1734], ["N", 0.6667, 0.8333, 0.1734], ["N", 0.5, 0.0, 0.1734], ["N", 0.6667, 0.3333, 0.1734], ["N", 0.8333, 0.6667, 0.1734], ["N", 0.8333, 0.1667, 0.1734], ["Ga", 0.0, 0.5, 0.2136], ["Ga", 0.1667, 0.8333, 0.2136], ["Ga", 0.0, 0.0, 0.2136], ["Ga", 0.1667, 0.3333, 0.2136], ["Ga", 0.3333, 0.6667, 0.2136], ["Ga", 0.3333, 0.1667, 0.2136], ["Ga", 0.5, 0.5, 0.2136], ["Ga", 0.6667, 0.8333, 0.2136], ["Ga", 0.5, 0.0, 0.2136], ["Ga", 0.6667, 0.3333, 0.2136], ["Ga", 0.8333, 0.6667, 0.2136], ["Ga", 0.8333, 0.1667, 0.2136], ["N", 0.1667, 0.6667, 0.2268], ["N", 0.3333, 1.0, 0.2268], ["N", 0.1667, 0.1667, 0.2268], ["N", 0.3333, 0.5, 0.2268], ["N", 0.5, 0.8333, 0.2268], ["N", 0.5, 0.3333, 0.2268], ["N", 0.6667, 0.6667, 0.2268], ["N", 0.8333, 1.0, 0.2268], ["N", 0.6667, 0.1667, 0.2268], ["N", 0.8333, 0.5, 0.2268], ["N", 0.0, 0.8333, 0.2268], ["N", 1.0, 0.3333, 0.2268], ["H", 0.3333, 1.0, 0.2478], ["H", 0.1667, 0.1667, 0.2478], ["H", 0.3333, 0.5, 0.2478], ["H", 0.5, 0.8333, 0.2478], ["H", 0.6667, 0.6667, 0.2478], ["H", 0.6667, 0.1667, 0.2478], ["H", 0.8333, 0.5, 0.2478], ["H", 0.0, 0.8333, 0.2478], ["H", 1.0, 0.3333, 0.2478], ["Ga", 0.9316, 0.8026, 0.9452], ["N", 0.9509, 0.8091, 0.8582], ["O", 0.1795, 0.3496, 0.9606], ["O", 0.0665, 0.8724, 0.6676], ["Ga", 0.3163, 0.0912, 0.7452], ["Ga", 0.1776, 0.6623, 0.6293], ["N", 0.9964, 0.0974, 0.874], ["O", 0.2332, 0.8586, 0.8782], ["Ga", 0.0319, 0.0967, 0.8345], ["N", 0.1185, 0.827, 0.9548], ["Ga", 0.9582, 0.9187, 0.8886], ["O", 0.5006, 0.1908, 0.8696], ["Ga", 0.4723, 0.4875, 0.8908], ["O", 0.3583, 0.9319, 0.6656], ["O", 0.2024, 0.4303, 0.705], ["O", 0.2318, 0.5633, 0.8589], ["Lu", 0.3481, 0.8819, 0.7876], ["O", 0.7094, 0.6544, 0.6612], ["O", 0.8517, 0.1905, 0.6125], ["O", 0.7766, 0.4499, 0.8661], ["Ga", 0.1453, 0.8935, 0.8482], ["Ga", 0.643, 0.4924, 0.9491], ["Ga", 0.4006, 0.2292, 0.8416], ["Ga", 0.6126, 0.9678, 0.8452], ["Ga", 0.051, 0.4698, 0.7384], ["O", 0.2191, 0.9948, 0.7137], ["O", 0.4824, 0.4749, 0.6144], ["N", 0.4794, 0.8855, 0.8758], ["O", 0.7336, 0.0107, 0.9114], ["O", 0.6594, 0.3891, 0.7739], ["O", 0.3038, 0.1598, 0.9616], ["O", 0.7333, 0.2855, 0.9199], ["O", 0.5411, 0.2278, 0.8194], ["N", 0.7059, 0.4708, 0.7189], ["O", 0.5252, 0.3473, 0.6681], ["Ga", 0.3443, 0.5021, 0.63], ["O", 0.8784, 0.651, 0.8092], ["O", 0.1816, 0.8338, 0.8166], ["Ga", 0.6794, 0.2759, 0.8478], ["N", 0.483, 0.4926, 0.9617], ["Ga", 0.7257, 0.9746, 0.7857], ["N", 0.371, 0.28, 0.7443], ["O", 0.3261, 0.6465, 0.6137], ["N", 0.3923, 0.7722, 0.7104], ["O", 0.9535, 0.5304, 0.763], ["O", 0.6402, 0.1044, 0.679], ["Ga", 0.2923, 0.7165, 0.8794], ["O", 0.6741, 0.3651, 0.6141], ["N", 0.7609, 0.1595, 0.8531], ["Lu", 0.7796, 0.3053, 0.6922], ["Lu", 0.1785, 0.8049, 0.6922], ["Ga", 0.8313, 0.4891, 0.791], ["O", 0.1382, 0.0242, 0.9089], ["O", 0.9325, 0.2736, 0.6652], ["O", 0.6325, 0.3304, 0.964], ["O", 0.081, 0.163, 0.7206], ["O", 0.1682, 0.4219, 0.7581], ["Ga", 0.1924, 0.1819, 0.8844], ["O", 0.8006, 0.6444, 0.9645], ["O", 0.3726, 0.3776, 0.8595], ["Lu", 0.6889, 0.0343, 0.6379], ["N", 0.0077, 0.5018, 0.6164], ["Ga", 0.2392, 0.004, 0.9366], ["O", 0.7109, 0.8848, 0.8608], ["N", 0.2096, 0.0988, 0.8469], ["O", 0.3421, 0.653, 0.9625], ["Ga", 0.0043, 0.3348, 0.6303], ["O", 0.4128, 0.0739, 0.92], ["Ga", 0.3238, 0.325, 0.9469], ["Ga", 0.5027, 0.665, 0.9454], ["Ga", 0.2513, 0.4416, 0.8381], ["O", 0.6109, 0.4611, 0.9117], ["O", 0.7657, 0.1667, 0.7893], ["Ga", 0.6075, 0.8372, 0.8932], ["O", 0.6188, 0.7033, 0.7114], ["O", 0.7252, 0.8778, 0.6167], ["O", 0.0469, 0.6157, 0.7167], ["Ga", 0.787, 0.8134, 0.8366], ["Ga", 0.0843, 0.0218, 0.6952], ["N", 0.4992, 0.6556, 0.9071], ["Ga", 0.3377, 0.5429, 0.7765], ["Ga", 0.6784, 0.5016, 0.6818], ["N", 0.1738, 0.3359, 0.6189], ["O", 0.3119, 0.3279, 0.9096], ["O", 0.209, 0.832, 0.6145], ["O", 0.8696, 0.6756, 0.6153], ["Ga", 0.0397, 0.259, 0.6935], ["O", 0.1177, 0.1613, 0.6684], ["O", 0.1788, 0.6348, 0.6658], ["Ga", 0.2352, 0.3246, 0.7344], ["Ga", 0.5064, 0.3313, 0.6318], ["Ga", 0.5748, 0.1682, 0.9413], ["O", 0.8414, 0.8459, 0.9186], ["O", 0.8241, 0.4781, 0.6658], ["Ga", 0.0674, 0.6546, 0.9341], ["Ga", 0.8315, 0.6156, 0.8469], ["Ga", 0.7905, 0.8407, 0.7272], ["O", 0.9281, 0.3109, 0.7195], ["O", 0.9833, 0.299, 0.9086], ["Ga", 0.883, 0.2497, 0.8203], ["N", 0.8872, 0.9581, 0.8092], ["O", 0.8928, 0.7622, 0.7474], ["Ga", 0.4173, 0.012, 0.8846], ["Ga", 0.8959, 0.3088, 0.9387], ["O", 0.9492, 0.9662, 0.9635], ["O", 0.8376, 0.1525, 0.9618], ["O", 0.4762, 0.5594, 0.7523], ["Ga", 0.1712, 0.1663, 0.6326], ["O", 0.6716, 0.6276, 0.8458], ["Lu", 0.889, 0.8382, 0.6445], ["N", 0.6892, 0.8881, 0.7523], ["O", 0.9113, 0.6235, 0.9159], ["Ga", 0.8854, 0.6001, 0.7332], ["O", 0.4731, 0.0739, 0.7631], ["O", 0.5928, 0.8591, 0.6637], ["O", 0.6516, 0.8239, 0.9622], ["O", 0.3525, 0.4736, 0.8084], ["O", 0.4038, 0.5635, 0.6649], ["N", 0.3398, 0.1605, 0.6198], ["O", 0.888, 0.918, 0.6954], ["Ga", 0.5521, 0.4341, 0.7442], ["Ga", 0.6106, 0.2082, 0.7837], ["O", 0.2015, 0.6326, 0.9148], ["Ga", 0.2958, 0.6054, 0.689], ["O", 0.0635, 0.281, 0.8271], ["Ga", 0.5858, 0.7017, 0.6748], ["Ga", 0.1881, 0.5088, 0.9435], ["O", 0.3646, 0.7184, 0.7694], ["Ga", 0.8464, 0.5083, 0.6291], ["Lu", 0.0036, 0.8438, 0.7859], ["Ga", 0.3511, 0.9978, 0.632], ["Ga", 0.4991, 0.9237, 0.6861], ["Ga", 0.8676, 0.1543, 0.8851], ["Ga", 0.8042, 0.9774, 0.9435], ["O", 0.5262, 0.0205, 0.963], ["O", 0.2035, 0.951, 0.7695], ["O", 0.8382, 0.389, 0.8203], ["N", 0.013, 0.4874, 0.9575], ["O", 0.5157, 0.02, 0.6148], ["O", 0.5592, 0.9261, 0.8095], ["Ga", 0.7712, 0.4554, 0.9028], ["O", 0.0263, 0.0099, 0.6155], ["Ga", 0.5091, 0.7475, 0.7387]]}, "definitions": "The barrier for holes is the channel's valence edge less the insulator's, and that for electrons is the insulator's conduction edge less the channel's. By our own rule, the glass's valence edge passes over one filled level for every 20 anions, which in oxides usually puts it 0.2 to 0.7 eV under the highest, and with nitrogen can put it further. Its conduction edge passes over up to as many empty levels that are spread over fewer than ten atoms.", "run_times": ["r²SCAN and HSE06 on the channel's crystal (4 atoms): 11 s on 16 vCPUs (Intel Xeon).", "melt, quench and vibrations of the glass with PET-MAD, 6 runs (123 atoms): 1,770 to 2,508 s each on 4 vCPUs (AMD EPYC).", "r²SCAN relaxation of the glass in the DFT code, 6 runs (123 atoms): 334 to 1,331 s each on 16 vCPUs (Intel Xeon).", "levels of the glass in the DFT code, once with HSE06 and twice with dielectric-dependent PBE0, 6 runs (123 atoms): 601 to 1,377 s each on 16 vCPUs (Intel Xeon).", "melt and quench of the insulator on the channel with PET-MAD, 10 runs (311 atoms): 1,170 to 2,218 s each on 16 vCPUs (AMD EPYC).", "r²SCAN relaxation of the stack in the DFT code, 10 runs (401 atoms): 516 to 1,323 s each on 16 vCPUs (Intel Xeon)."]}